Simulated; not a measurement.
{"formula": "Sm3Fe5O12", "space_group": "Ia-3d", "property": "relaxed structure and formation energy", "method": {"name": "r²SCAN+U (U = 2.5 eV on Fe)", "program": "our DFT code", "known_error": "On oxides and halides with a U in our tests, it missed measured formation enthalpies by 0.03 eV per atom and volumes by 1% on average. Its competing phases and elements may have used any of our builds. Put on one zero, their energies agreed within 0.13 meV per atom in nine of ten, but about one magnetic run in fifty ended in another state."}, "notes": ["A learned potential took the relaxation's first steps, and DFT finished it. No distortion of lower symmetry was looked for, except any that an order of spins or orbitals brings, so the crystal may be unstable against one.", "The hull is built from a list of measured and predicted phases of these elements, in the same method. Most of those were relaxed by a learned potential and then loosely by DFT, which in a few left the potential's cell as it was.", "The energies of the metals with a U, and of O₂, F₂ and Cl₂, each have a shift that is fitted to measured formation enthalpies.", "A label such as Fe1 counts that element's sites, in the structure's order.", "The formation energy is relative to rhombohedral Sm, Fe's fitted energy and O₂'s fitted energy.", "Our list of phases has no other structure of this formula, so none was compared.", "Sm is calculated as trivalent, with its 4f electrons held in the core, so their moment and levels are left out. Its PAW file is pslibrary's, regenerated with an added f projector that was set by agreement with VASP.", "Holding 4f in the core leaves false steps in formation energy from one lanthanide to the next. In our tests against measurement, and relative to La₂O₃, the sesquioxides in plain r²SCAN are bound too weakly by 0.4 eV for each Pr, 0.25 for Nd and 0.1 for Sm, and too strongly by up to 0.1 for Tb to Er and 0.2 for Tm. Gd's and Lu's, with 4f in the valence, are 0.15 and 0.2 too weak on that scale. The steps are smaller in alloys. The energy above the hull mostly cancels these steps. A frozen 4f shell overstates the lanthanides' contraction. In our r²SCAN tests against measured cells, insulators' volumes were typically 2% too large with Pr or Nd and 1 to 2% too small with Dy to Tm, against 0.5% too large with Y, La or Lu. Sm's empty 4f level may really lie below the conduction band, and narrow the gap.", "In our tests on oxides, the gap in r²SCAN with a U missed measured ones by 0.5 eV on average, and was about as often too wide as too narrow.", "r²SCAN+U can choose the wrong magnetic order, or give one to a crystal that really has none."], "values": {"formation_energy_eV_per_atom": -2.561, "energy_above_hull_meV_per_atom": 0, "band_gap_eV": 2.17, "gap_is_direct": false, "least_direct_gap_eV": 2.32, "density_g_per_cm3": 6.21, "volume_Å3_per_atom": 12.32, "magnetic_order_without_4f_moments": "ferrimagnetic", "kind_of_order_is_decided_in_this_method": true, "net_moment_without_4f_moments_μB_per_formula_unit": 5.0, "dimensions_of_bonding": 3, "is_polar": false, "nearest_neighbours_Å": {"Fe–O": 1.88, "Sm–O": 2.4}, "neighbours": {"Sm": "8 O (4 at 2.40 and 4 at 2.49 Å)", "Fe1": "6 O at 2.03 Å [FeO₆ octahedron, angles 85 to 95°]", "Fe2": "4 O at 1.88 Å [FeO₄ tetrahedron, angles 100 to 115°]", "O": "2 Fe at 1.88 and 2.03 Å (128° apart) and 2 Sm at 2.40 and 2.49 Å"}, "shortest_distances_of_other_pairs_Å": {"Sm–Fe": 3.13, "Fe–Fe": 3.5, "Sm–Sm": 3.84}, "lowest_mixture_of_other_formulas": [{"formula": "SmFeO3", "space_group": "Pnma", "share_of_atoms": 0.75, "formation_energy_eV_per_atom": -2.844, "structure_is_from": "the Materials Project"}, {"formula": "Fe2O3", "space_group": "R-3c", "share_of_atoms": 0.25, "formation_energy_eV_per_atom": -1.703, "structure_is_from": "the Materials Project"}], "energy_above_that_mixture_meV_per_atom": -2}, "measured": ["Measured: density 6.23 g/cm³ (garnet, X-ray density).", "Measured: density 6.24 g/cm³ (garnet)."], "structure": {"cell": {"a": 12.539}, "sites": [["Sm", "24c", 0.125, 0, 0.25], ["Fe", "16a", 0, 0, 0], ["Fe", "24d", 0.375, 0, 0.25], ["O", "96h", 0.0285, 0.0548, 0.6497]], "relaxed_in": "r²SCAN+U (U = 2.5 eV on Fe)", "before_relaxation": {"source": "a calculated one from the Materials Project", "space_group": "Ia-3d", "cell": {"a": 12.692}, "sites": [["Sm", "24c", 0.125, 0, 0.25], ["Fe", "16a", 0, 0, 0], ["Fe", "24d", 0.375, 0, 0.25], ["O", "96h", 0.0275, 0.0554, 0.6502]]}}, "notes_on_the_results": {"notes": ["Through its 8 O, Sm shares edges with 4 Sm and 6 Fe, and corners with 4 Fe. Through its 6 O, Fe1 shares edges with 6 Sm, and corners with 6 Fe (Fe–O–Fe 128°). Through its 4 O, Fe2 shares edges with 2 Sm, and corners with 4 Sm and 4 Fe (Fe–O–Fe 128°).", "The relaxed crystal is itself among the listed phases, one from the Materials Project, and the Materials Project or the COD lists a sample in its space group.", "Occupations of the d shells' natural orbitals, out of 1 for each spin, with U = 2.5 eV on Fe: Fe1, majority 1.00 × 3, 0.99 × 2 and minority 0.27 × 2, 0.09 × 3; Fe2, majority 1.00, 0.99 × 4 and minority 0.23 × 2, 0.19, 0.14, 0.12.", "The band gap runs from the top of the valence bands at Γ in the majority spin to the bottom of the conduction bands at Γ in the other. The least direct gap within one spin lies at Γ."]}, "run_times": {"relaxation_and_ground_state": ["The learned potential PET-OMat, first guess at the structure, which DFT may not use (80 atoms): 9 s on 4 vCPUs (Intel Xeon).", "Our DFT code, r²SCAN+U single point, 2 runs (80 atoms, spin-polarised): 53 s (3×3×3 k-mesh) and 1.7 min (4×4×4 k-mesh) on 4 vCPUs (AMD EPYC).", "Our DFT code, r²SCAN+U single point, 80 runs (light settings): from 14 s (80 atoms, 3×3×3 k-mesh) to 3.1 min (80 atoms, 3×3×3 k-mesh, spin-polarised) on 16 vCPUs, summing to 1.7 h.", "Our DFT code, r²SCAN+U single point (80 atoms, 4×4×4 k-mesh, spin-polarised): 5 s on one H100 GPU.", "Our DFT code, r²SCAN+U relaxation, 2 runs (80 atoms, 3×3×3 k-mesh, spin-polarised, 5 steps): 47 to 51 s each on 16 vCPUs (AMD EPYC).", "Our DFT code, r²SCAN+U single point (80 atoms, 3×3×3 k-mesh, spin-polarised): 51 s on one H100 GPU.", "Our DFT code, r²SCAN+U single point with band energies (80 atoms, 4×4×4 k-mesh, bands at 8 k-points, spin-polarised): 5 s on one H100 GPU.", "Our DFT code, r²SCAN+U single point with band energies, 2 runs (80 atoms, 4×4×4 k-mesh, spin-polarised): 47 s (bands at 2 k-points) and 88 s (bands at 8 k-points) on 16 vCPUs.", "Together these used 29 vCPU-hours and 61 s of an H100."]}}